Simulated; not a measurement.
{"formula": "ReBr2Cl2", "space_group": "C2/m", "property": "a calculation that gave no result", "of": {"calculation": "magnetocrystalline anisotropy", "settings": {"functional": "r2SCAN", "self-consistent": false}}, "method": {"name": "magnetocrystalline anisotropy, for the crystal as relaxed in r²SCAN+rVV10", "program": "dft"}, "notes": ["The remaining notes are on the crystal's structure and ground state.", "The crystal's structure is within 0.1 Å of space group Immm.", "Without a U, the gap in r²SCAN+rVV10 of a compound with moments on an open d shell can be several times too narrow.", "With spin–orbit coupling a gap in r²SCAN+rVV10 is usually too narrow, so it needn't be nearer the real one than the gap without.", "The magnetic orders were compared without spin–orbit coupling, which is strong on Re, and can change which is lowest.", "r²SCAN+rVV10 can choose the wrong magnetic order, or give one to a crystal that really has none."], "structure": {"cell": {"a": 12.187, "b": 6.679, "c": 7.95, "beta": 130.53}, "sites": [["Re", "4g", 0, 0.2045, 0], ["Br", "4i", 0.2227, 0, 0.2207], ["Br", "4i", 0.3163, 0, 0.8179], ["Cl", "8j", 0.001, 0.2334, 0.2898]], "relaxed_in": "r²SCAN+rVV10", "starting_structure": "a calculated one from the Open Quantum Materials Database"}, "ground_state": {"method": "r²SCAN+rVV10", "program": "dft", "energy_above_hull_meV_per_atom": 0, "magnetic_order": "antiferromagnetic"}, "notes_on_the_results": {"notes": ["The anisotropy is not settled, since second variation couldn't be solved, and self-consistent runs alone aren't made for an order of so low a symmetry. The finest k-mesh has 24 points, with a smearing of 0.05 eV."]}, "run_times": {"this_calculation": ["r²SCAN single point with force-theorem magnetic anisotropy, stopped by an error (20 atoms, 24 k-points, spin-polarised): 60 s on 16 vCPUs (Intel Xeon).", "r²SCAN single point (20 atoms, 24 k-points, spin-polarised): 2.3 min on 4 vCPUs (Intel Xeon).", "pymatgen, Ewald sums of magnetic dipoles: 1 s on 4 vCPUs (Intel Xeon).", "Together these used 25 vCPU-minutes."]}}